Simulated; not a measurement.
{"series": "surface segregation, as the face changes (dopant: Sb; its sublattice: anion sites; crystal: AlN; cover: H)", "what_changes": "the face", "about": "These values are gathered from the members' own records, and the series may have further members that aren't given here. A pair of members is compared in the methods that have both. The methods disagree on it if two put it in opposite orders, each by more than any stated margin, and it's otherwise too close to tell if one is within that margin. Signs are counted likewise. A percentage is null where the mean size is within the margin. Agreement between methods doesn't show that they're right.", "quantities": [{"quantity": "the segregation energy from a deep layer to the lowest site in the outermost layer of the atoms that it replaces, with any cover left in place, in eV", "methods_and_checks": ["Plane-wave PAW DFT on slabs in VASP 6.6.1, with no zero-point terms. The structures were relaxed with r²SCAN+rVV10, and any other method is a single point on those. This sort of step missed our check against measurements. Against 6 measured segregation enthalpies on Si(001) and Ge(001), r²SCAN+rVV10 was off by 0.29 eV on average (53% of their mean size), and too low in 4. On the same structures the error was 0.30 eV (53%) in HSE06-D3(BJ), 0.26 eV (47%) in rev-vdW-DF2, 0.28 eV (51%) in RPBE. Of 9 differences over 0.3 eV between those cases, r²SCAN+rVV10 had the right sign in 8, and was off by 0.39 eV (72%) on average. The references are all one laboratory's, from growth that may not have reached equilibrium, and no compound was checked. These checks, and any counts of repeated searches, are from calculations in our DFT code, another code. On our DFT code's structures for 81 cases, VASP's barriers and energies differed from that code's by a mean 0.016 eV in r²SCAN+rVV10 (1.4% of their mean size), by 0.009 eV or less in HSE06-D3(BJ) and RPBE (under 1%), and by 0.031 eV in rev-vdW-DF2 (3%). In the 38 quickest of 64 cases that were repeated whole, r²SCAN+rVV10's values differed by a median 0.013 eV (1%). But three of those searches ended with another path or site, and had values up to fourfold, or 1.5 eV, apart. RPBE has no dispersion term, so can put a state that dispersion binds, as it does a large adsorbed molecule, far too high. The methods' agreement is therefore also counted without it. "], "members": [{"member": "(000-1), with one top atom in four uncovered", "note": "Its own record lists a doubt.", "r²SCAN+rVV10": -5.64, "HSE06-D3(BJ)": -5.2, "rev-vdW-DF2": -5.32, "RPBE": -5.47}, {"member": "(0001), with one top atom in four uncovered", "note": "Other bonds changed too, so its value isn't this step's."}, {"member": "(0001)-2×2 with N adatoms", "note": "Its own record lists a doubt.", "r²SCAN+rVV10": -7.86, "HSE06-D3(BJ)": -7.23, "rev-vdW-DF2": -7.45, "RPBE": -7.58}], "agreement": {"margin": 0.03, "all methods but RPBE": {"on_each_member's_sign": {"agree": 2, "disagree": 0}, "on_each_pair's_order": {"agree": 1, "disagree": 0}}, "all methods": {"on_each_member's_sign": {"agree": 2, "disagree": 0}, "on_each_pair's_order": {"agree": 1, "disagree": 0}}, "HSE06-D3(BJ) against r²SCAN+rVV10": {"on_each_member's_sign": {"agree": 2, "disagree": 0}, "on_each_pair's_order": {"agree": 1, "disagree": 0}, "mean_difference": 0.535, "mean_absolute_difference_as_percent_of_the_mean_size": 7.9, "mean_absolute_difference_in_changes_between_members_as_percent_of_their_mean_size": 8.6}, "rev-vdW-DF2 against r²SCAN+rVV10": {"on_each_member's_sign": {"agree": 2, "disagree": 0}, "on_each_pair's_order": {"agree": 1, "disagree": 0}, "mean_difference": 0.365, "mean_absolute_difference_as_percent_of_the_mean_size": 5.4, "mean_absolute_difference_in_changes_between_members_as_percent_of_their_mean_size": 4.1}, "RPBE against r²SCAN+rVV10": {"on_each_member's_sign": {"agree": 2, "disagree": 0}, "on_each_pair's_order": {"agree": 1, "disagree": 0}, "mean_difference": 0.225, "mean_absolute_difference_as_percent_of_the_mean_size": 3.3, "mean_absolute_difference_in_changes_between_members_as_percent_of_their_mean_size": 5.0}}}, {"quantity": "the segregation energy from a deep layer to the lowest site in the second outermost layer of the atoms that it replaces, with any cover left in place, in eV", "methods_and_checks": ["Plane-wave PAW DFT on slabs in VASP 6.6.1, with no zero-point terms. The structures were relaxed with r²SCAN+rVV10, and any other method is a single point on those. This sort of step missed our check against measurements. Against 6 measured segregation enthalpies on Si(001) and Ge(001), r²SCAN+rVV10 was off by 0.29 eV on average (53% of their mean size), and too low in 4. On the same structures the error was 0.30 eV (53%) in HSE06-D3(BJ), 0.26 eV (47%) in rev-vdW-DF2, 0.28 eV (51%) in RPBE. Of 9 differences over 0.3 eV between those cases, r²SCAN+rVV10 had the right sign in 8, and was off by 0.39 eV (72%) on average. The references are all one laboratory's, from growth that may not have reached equilibrium, and no compound was checked. These checks, and any counts of repeated searches, are from calculations in our DFT code, another code. On our DFT code's structures for 81 cases, VASP's barriers and energies differed from that code's by a mean 0.016 eV in r²SCAN+rVV10 (1.4% of their mean size), by 0.009 eV or less in HSE06-D3(BJ) and RPBE (under 1%), and by 0.031 eV in rev-vdW-DF2 (3%). In the 38 quickest of 64 cases that were repeated whole, r²SCAN+rVV10's values differed by a median 0.013 eV (1%). But three of those searches ended with another path or site, and had values up to fourfold, or 1.5 eV, apart. RPBE has no dispersion term, so can put a state that dispersion binds, as it does a large adsorbed molecule, far too high. The methods' agreement is therefore also counted without it. "], "members": [{"member": "(000-1), with one top atom in four uncovered", "note": "Its own record lists a doubt.", "r²SCAN+rVV10": -0.31, "HSE06-D3(BJ)": -0.21, "rev-vdW-DF2": -0.37, "RPBE": -0.44}, {"member": "(0001), with one top atom in four uncovered", "note": "Its own record lists a doubt.", "r²SCAN+rVV10": -0.91, "HSE06-D3(BJ)": -0.84, "rev-vdW-DF2": -0.89, "RPBE": -0.95}, {"member": "(0001)-2×2 with N adatoms", "note": "Its own record lists a doubt.", "r²SCAN+rVV10": -7.91, "HSE06-D3(BJ)": -7.38, "rev-vdW-DF2": -7.36, "RPBE": -7.67}], "agreement": {"margin": 0.03, "all methods but RPBE": {"on_each_member's_sign": {"agree": 3, "disagree": 0}, "on_each_pair's_order": {"agree": 3, "disagree": 0}}, "all methods": {"on_each_member's_sign": {"agree": 3, "disagree": 0}, "on_each_pair's_order": {"agree": 3, "disagree": 0}}, "HSE06-D3(BJ) against r²SCAN+rVV10": {"on_each_member's_sign": {"agree": 3, "disagree": 0}, "on_each_pair's_order": {"agree": 3, "disagree": 0}, "mean_difference": 0.233, "mean_absolute_difference_as_percent_of_the_mean_size": 7.7, "mean_absolute_difference_in_changes_between_members_as_percent_of_their_mean_size": 6.1}, "rev-vdW-DF2 against r²SCAN+rVV10": {"on_each_member's_sign": {"agree": 3, "disagree": 0}, "on_each_pair's_order": {"agree": 3, "disagree": 0}, "mean_difference": 0.17, "mean_absolute_difference_as_percent_of_the_mean_size": 6.9, "mean_absolute_difference_in_changes_between_members_as_percent_of_their_mean_size": 8.0}, "RPBE against r²SCAN+rVV10": {"on_each_member's_sign": {"agree": 3, "disagree": 0}, "on_each_pair's_order": {"agree": 3, "disagree": 0}, "mean_difference": 0.0233, "mean_absolute_difference_as_percent_of_the_mean_size": 4.5, "mean_absolute_difference_in_changes_between_members_as_percent_of_their_mean_size": 4.9}}}]}